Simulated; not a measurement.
{"formula": "La2IrGe2", "space_group": "C2/m", "property": "magnetic ground state among collinear orders", "method": {"name": "r²SCAN", "program": "dft", "known_error": "On metals with no moment on V to Ni or in an f shell in our tests, it told rightly whether a magnet has a net moment or is an antiferromagnet in 4 of 7, gave moments to 7 of 18 that have no magnetic order, and made weak magnets' moments several times too large. Its competing phases and elements may have used any of our builds. Put on one zero, their energies agreed within 0.13 meV per atom in nine of ten, but about one magnetic run in fifty ended in another state."}, "notes": ["The values leave out spin–orbit coupling."], "structure": {"cell": {"a": 11.39, "b": 4.375, "c": 10.704, "beta": 116.41}, "sites": [["La", "4i", 0.0077, 0, 0.3382], ["La", "4i", 0.1923, 0, 0.1165], ["Ir", "4i", 0.2776, 0, 0.6699], ["Ge", "4i", 0.3246, 0, 0.4446], ["Ge", "4i", 0.4923, 0, 0.1189]], "relaxed_in": "r²SCAN", "starting_structure": "a guess, made by putting other elements into a structure that a learned potential had relaxed, and scaling its cell"}, "values": {"magnetic_order": "none", "kind_of_order_is_decided_in_this_method": true, "net_moment_μB_per_formula_unit": 0.0}, "ground_state": {"method": "r²SCAN", "program": "dft", "energy_above_hull_meV_per_atom": 19}, "notes_on_the_results": {"notes": ["Another structure of this formula, one from Alexandria in space group C2/m too but with its atoms arranged differently, lies 18 meV per atom below the crystal.", "No lower state came from starting with parallel or opposed spins."]}}